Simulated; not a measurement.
{"material": "TiN(001) on B-ended AlB₂(0001) (aluminium diboride structure)", "family": "metal films on ceramics with which they would react", "design": {"metal": "TiN(001)", "substrate": "AlB2(0001):B"}, "interface": "TiN(001) on B-ended AlB₂(0001) (aluminium diboride structure)", "metal_structure": "rock salt", "model": "A clean film on a clean face, at 0 K. It is strained to a common cell with at least six of its atoms to a layer, and never to a smaller one or a multiple of that, even where the two lattices match, so it usually meets the face at many different sites. The work of adhesion is the work to part them, or twice the metal's surface energy if that is less. The contact angle follows from it by the Young–Dupré equation.", "method": "r²SCAN+rVV10 with PAW at 450 eV, in the DFT code. The learned potential PET-MAD searched for the face's reconstruction and the film's placing, and DFT relaxed the lowest that it found, with the ceramic's lower half held and the film's outer layers rigid. There is no dipole correction. The metal's surface energy is for the film's own strain, by r²SCAN+rVV10, with its own PAW datasets and a smooth cutoff centred on 510 eV. The crystal was strained in the plane as the film is, and its planes' spacing was relaxed. A slab of eight such planes, with one cell in the plane and so no room to reconstruct, was relaxed, and counted from that crystal. With no strain that method gives 1.77 J/m², against 1.78 at 450 eV in the DFT code. Each material's crystal, the ceramic's surface energy and an insulator's band edges were calculated once beforehand, and aren't among this design's timed runs. The crystals and edges are from the DFT code, and a surface energy whose method isn't given above is from the DFT code.", "check_against_measurements": {"summary": "This method failed its check. On 45 pairs that would react, changes in the work of adhesion were 1.3 J/m² from those of liquid drops, mostly read at second hand, where 0.45 was allowed and predicting none gives 0.94. Under half of the large changes had the right sign. The drops' works were divided by 0.78, for temperature. A real drop lies on the products of its reaction, while this film lies on the unreacted crystal. The angle was not scored, and the height and any barrier are unchecked.", "properties": {}}, "warnings": ["This face's ending names its highest atoms, or an ionic crystal's highest cation, which needn't make up its whole outer plane.", "The film is perfectly ordered, and none of its elements is let gather at a face. Its contact angle is only formal."], "caution": "Some of these results are doubtful; see the notes after them.", "work_of_adhesion_J_per_m2": 2.41, "work_to_part_J_per_m2": 2.41, "work_to_part_before_sides_relax_J_per_m2": 4.48, "work_to_part_by_PET_MAD_J_per_m2": 1.5, "given_back_as_sides_relax_J_per_m2": {"film": 1.99, "ceramic": 0.08}, "contact_angle_degrees": 60, "metal_surface_energy_J_per_m2": 1.61, "ceramic_surface_energy_mean_of_both_faces_J_per_m2": 1.58, "first_layer_above_highest_ceramic_atom_angstrom": 2.32, "first_layer_to_nearest_ceramic_atom": {"N–B": {"least_angstrom": 2.62, "mean_angstrom": 2.74, "film_atoms": 11, "film_atoms_near_the_least": 11, "near_means_within_angstrom": 0.35}, "N–Al": {"least_angstrom": 4.09, "mean_angstrom": 4.22, "film_atoms": 11, "film_atoms_near_the_least": 11, "near_means_within_angstrom": 0.35}, "Ti–B": {"least_angstrom": 2.26, "mean_angstrom": 2.37, "film_atoms": 11, "film_atoms_near_the_least": 11, "near_means_within_angstrom": 0.35}, "Ti–Al": {"least_angstrom": 3.43, "mean_angstrom": 3.82, "film_atoms": 11, "film_atoms_near_the_least": 6, "near_means_within_angstrom": 0.35}}, "in_the_top_angstrom_of_a_cell_of_the_bare_face": "2 B", "area_angstrom2": 93.1, "film_principal_strains": [0.002, -0.0534], "angle_as_laid_between_film_shortest_in_plane_bond_and_face_shortest_repeat_degrees": 3.2, "k_mesh": [3, 3, 1], "crystals": ["AlB₂ is indexed in P6/mmm, with a = 2.994 Å, c = 3.259 Å, as DFT relaxed it. It started from the Materials Project's entry mp-944, which PET-MAD relaxed first."], "structure_relaxed_by_PET_MAD": {"cell_angstrom": [[-4.49, 7.777, 0.0], [-7.484, -7.777, 0.0], [0.0, 0.0, 28.224]], "elements": ["B", "B", "B", "B", "B", "B", "B", "B", "B", "B", "B", "B", "B", "B", "B", "B", "B", "B", "B", "B", "B", "B", "B", "B", "Al", "Al", "Al", "Al", "Al", "Al", "Al", "Al", "Al", "Al", "Al", "Al", "B", "B", "B", "B", "B", "B", "B", "B", "B", "B", "B", "B", "B", "B", "B", "B", "B", "B", "B", "B", "B", "B", "B", "B", "Al", "Al", "Al", "Al", "Al", "Al", "Al", "Al", "Al", "Al", "Al", "Al", "B", "B", "B", "B", "B", "B", "B", "B", "B", "B", "B", "B", "B", "B", "B", "B", "B", "B", "B", "B", "B", "B", "B", "B", "Al", "Al", "Al", "Al", "Al", "Al", "Al", "Al", "Al", "Al", "Al", "Al", "Ti", "Ti", "Ti", "Ti", "Ti", "Ti", "Ti", "Ti", "Ti", "Ti", "Ti", "N", "N", "N", "N", "N", "N", "N", "N", "N", "N", "N", "Ti", "Ti", "Ti", "Ti", "Ti", "Ti", "Ti", "Ti", "Ti", "Ti", "Ti", "N", "N", "N", "N", "N", "N", "N", "N", "N", "N", "N", "Ti", "Ti", "Ti", "Ti", "Ti", "Ti", "Ti", "Ti", "Ti", "Ti", "Ti", "N", "N", "N", "N", "N", "N", "N", "N", "N", "N", "N", "Ti", "Ti", "Ti", "Ti", "Ti", "Ti", "Ti", "Ti", "Ti", "Ti", "Ti", "N", "N", "N", "N", "N", "N", "N", "N", "N", "N", "N"], "positions_angstrom": [[-7.518, -0.879, 13.73], [-6.001, 1.733, 13.795], [-4.482, 4.306, 13.745], [-5.984, -3.471, 13.726], [-4.533, -0.901, 13.766], [-2.976, 1.703, 13.739], [-8.973, -3.492, 13.748], [-8.992, 1.707, 13.634], [-7.474, 4.326, 13.678], [-1.546, -0.872, 13.721], [-7.479, -6.076, 13.73], [-10.505, -0.881, 13.659], [-9.009, -1.73, 13.748], [-7.523, 0.854, 13.733], [-5.969, 3.46, 13.773], [-7.479, -4.34, 13.652], [-6.017, -1.748, 13.742], [-4.499, 0.826, 13.798], [-2.982, 3.436, 13.732], [-10.503, 0.856, 13.726], [-4.464, -4.351, 13.722], [-3.028, -1.767, 13.674], [-1.506, 0.849, 13.638], [-4.516, 6.027, 13.727], [-8.991, -0.015, 12.199], [-7.476, 2.583, 12.202], [-5.998, 5.176, 12.156], [-7.493, -2.598, 12.208], [-6.005, 0.001, 12.25], [-4.493, 2.569, 12.252], [-10.491, -2.613, 12.21], [-5.984, -5.184, 12.188], [-4.502, -2.608, 12.156], [-3.021, -0.015, 12.201], [-8.992, -5.196, 12.201], [-11.997, -0.027, 12.189], [-7.485, -0.866, 10.522], [-5.984, 1.722, 10.544], [-4.483, 4.313, 10.543], [-5.989, -3.465, 10.502], [-4.49, -0.87, 10.52], [-2.992, 1.72, 10.519], [-8.977, -3.462, 10.524], [-8.977, 1.723, 10.505], [-7.481, 4.313, 10.503], [-1.492, -0.87, 10.506], [-7.484, -6.055, 10.519], [-10.474, -0.869, 10.506], [-8.978, -1.735, 10.523], [-7.48, 0.86, 10.521], [-5.982, 3.449, 10.52], [-7.482, -4.328, 10.505], [-5.989, -1.734, 10.542], [-4.488, 0.858, 10.545], [-2.987, 3.446, 10.522], [-10.473, 0.857, 10.519], [-4.489, -4.328, 10.507], [-2.991, -1.733, 10.503], [-1.496, 0.857, 10.506], [-4.482, 6.044, 10.502], [-8.981, 0.0, 8.888], [-7.484, 2.592, 8.888], [-5.987, 5.185, 8.888], [-7.484, -2.592, 8.888], [-5.987, -0.0, 8.888], [-4.49, 2.592, 8.888], [-2.994, 5.185, 8.888], [-5.987, -5.185, 8.888], [-4.49, -2.592, 8.888], [-2.994, 0.0, 8.888], [-1.497, 2.592, 8.888], [0.0, 0.0, 8.888], [-7.482, -0.864, 7.261], [-5.985, 1.728, 7.261], [-4.488, 4.321, 7.261], [-5.985, -3.456, 7.261], [-4.488, -0.864, 7.261], [-2.992, 1.728, 7.261], [-8.979, -3.456, 7.261], [-8.979, 1.728, 7.261], [-7.482, 4.321, 7.261], [-1.495, -0.864, 7.261], [-7.482, -6.049, 7.261], [-10.476, -0.864, 7.261], [-8.979, -1.728, 7.26], [-7.482, 0.865, 7.26], [-5.985, 3.457, 7.26], [-7.482, -4.32, 7.26], [-5.985, -1.728, 7.26], [-4.488, 0.865, 7.26], [-2.992, 3.457, 7.26], [-10.475, 0.865, 7.26], [-4.488, -4.32, 7.26], [-2.992, -1.728, 7.26], [-1.495, 0.865, 7.26], [-4.488, 6.05, 7.26], [-8.97, -0.005, 5.5], [-7.474, 2.587, 5.5], [-5.977, 5.18, 5.5], [-7.474, -2.598, 5.5], [-5.977, -0.005, 5.5], [-4.48, 2.587, 5.5], [-10.467, -2.598, 5.5], [-5.977, -5.19, 5.5], [-4.48, -2.598, 5.5], [-2.983, -0.005, 5.5], [-8.97, -5.19, 5.5], [-11.964, -0.005, 5.5], [-11.246, 1.267, 16.285], [-6.591, 8.313, 15.824], [-6.065, 5.44, 15.589], [-8.938, 4.876, 15.593], [-11.785, 4.092, 15.841], [-14.652, 3.369, 16.223], [-9.44, 7.632, 16.247], [-12.328, 6.943, 16.228], [-10.707, -1.555, 15.849], [-10.059, 10.457, 16.241], [-8.419, 2.004, 15.825], [-12.383, -0.5, 16.33], [-7.709, 6.551, 16.329], [-7.297, 3.759, 16.329], [-10.106, 3.037, 16.33], [-12.962, 2.336, 16.351], [-8.293, 9.391, 16.395], [-10.605, 5.831, 16.372], [-13.489, 5.155, 16.399], [-4.4, 4.483, 16.372], [-11.204, 8.701, 16.396], [-9.525, 0.2, 16.353], [-9.544, 0.209, 18.466], [-12.409, -0.511, 18.411], [-4.392, 4.47, 18.43], [-7.259, 3.759, 18.417], [-10.079, 3.048, 18.408], [-12.944, 2.328, 18.465], [-7.745, 6.556, 18.418], [-10.612, 5.843, 18.433], [-13.489, 5.156, 18.436], [-8.304, 9.39, 18.46], [-11.191, 8.699, 18.46], [-11.242, 1.269, 18.403], [-6.609, 8.332, 18.46], [-6.074, 5.509, 18.489], [-8.927, 4.805, 18.49], [-11.784, 4.096, 18.468], [-14.649, 3.394, 18.406], [-9.462, 7.624, 18.396], [-12.326, 6.92, 18.406], [-10.7, -1.559, 18.464], [-10.029, 10.468, 18.395], [-8.391, 1.983, 18.461], [-11.242, 1.267, 20.612], [-6.616, 8.338, 20.612], [-6.072, 5.51, 20.612], [-8.929, 4.802, 20.612], [-11.787, 4.095, 20.612], [-14.644, 3.388, 20.612], [-9.474, 7.631, 20.612], [-12.331, 6.924, 20.612], [-10.698, -1.561, 20.612], [-10.018, 10.459, 20.612], [-8.385, 1.974, 20.612], [-12.399, -0.5, 20.612], [-7.773, 6.57, 20.612], [-7.228, 3.742, 20.612], [-10.086, 3.035, 20.612], [-12.943, 2.328, 20.612], [-8.317, 9.398, 20.612], [-10.63, 5.863, 20.612], [-13.488, 5.156, 20.612], [-4.371, 4.449, 20.612], [-11.174, 8.691, 20.612], [-9.542, 0.207, 20.612], [-9.542, 0.207, 22.724], [-12.399, -0.5, 22.724], [-4.371, 4.449, 22.724], [-7.228, 3.742, 22.724], [-10.086, 3.035, 22.724], [-12.943, 2.328, 22.724], [-7.773, 6.57, 22.724], [-10.63, 5.863, 22.724], [-13.488, 5.156, 22.724], [-8.317, 9.398, 22.724], [-11.174, 8.691, 22.724], [-11.242, 1.267, 22.724], [-6.616, 8.338, 22.724], [-6.072, 5.51, 22.724], [-8.929, 4.802, 22.724], [-11.787, 4.095, 22.724], [-14.644, 3.388, 22.724], [-9.474, 7.631, 22.724], [-12.331, 6.924, 22.724], [-10.698, -1.561, 22.724], [-10.018, 10.459, 22.724], [-8.385, 1.974, 22.724]]}, "structure_relaxed_by_DFT": {"cell_angstrom": [[-4.49, 7.777, 0.0], [-7.484, -7.777, 0.0], [0.0, 0.0, 28.224]], "elements": ["B", "B", "B", "B", "B", "B", "B", "B", "B", "B", "B", "B", "B", "B", "B", "B", "B", "B", "B", "B", "B", "B", "B", "B", "Al", "Al", "Al", "Al", "Al", "Al", "Al", "Al", "Al", "Al", "Al", "Al", "B", "B", "B", "B", "B", "B", "B", "B", "B", "B", "B", "B", "B", "B", "B", "B", "B", "B", "B", "B", "B", "B", "B", "B", "Al", "Al", "Al", "Al", "Al", "Al", "Al", "Al", "Al", "Al", "Al", "Al", "B", "B", "B", "B", "B", "B", "B", "B", "B", "B", "B", "B", "B", "B", "B", "B", "B", "B", "B", "B", "B", "B", "B", "B", "Al", "Al", "Al", "Al", "Al", "Al", "Al", "Al", "Al", "Al", "Al", "Al", "Ti", "Ti", "Ti", "Ti", "Ti", "Ti", "Ti", "Ti", "Ti", "Ti", "Ti", "N", "N", "N", "N", "N", "N", "N", "N", "N", "N", "N", "Ti", "Ti", "Ti", "Ti", "Ti", "Ti", "Ti", "Ti", "Ti", "Ti", "Ti", "N", "N", "N", "N", "N", "N", "N", "N", "N", "N", "N", "Ti", "Ti", "Ti", "Ti", "Ti", "Ti", "Ti", "Ti", "Ti", "Ti", "Ti", "N", "N", "N", "N", "N", "N", "N", "N", "N", "N", "N", "Ti", "Ti", "Ti", "Ti", "Ti", "Ti", "Ti", "Ti", "Ti", "Ti", "Ti", "N", "N", "N", "N", "N", "N", "N", "N", "N", "N", "N"], "positions_angstrom": [[-7.499, -0.879, 13.703], [-6.002, 1.739, 13.768], [-4.497, 4.327, 13.71], [-5.977, -3.463, 13.718], [-4.521, -0.896, 13.727], [-2.973, 1.724, 13.738], [-8.975, -3.476, 13.743], [-8.994, 1.708, 13.632], [-7.481, 4.341, 13.65], [-1.544, -0.86, 13.715], [-7.476, -6.066, 13.704], [-10.494, -0.86, 13.638], [-9.003, -1.722, 13.744], [-7.518, 0.855, 13.735], [-5.972, 3.478, 13.73], [-7.485, -4.337, 13.638], [-5.994, -1.746, 13.714], [-4.491, 0.84, 13.771], [-2.994, 3.458, 13.702], [-10.498, 0.868, 13.702], [-4.459, -4.342, 13.716], [-3.014, -1.759, 13.647], [-1.496, 0.868, 13.633], [-4.516, 6.04, 13.714], [-8.977, -0.017, 12.223], [-7.471, 2.582, 12.222], [-5.988, 5.187, 12.176], [-7.49, -2.599, 12.225], [-5.987, 0.015, 12.27], [-4.506, 2.564, 12.271], [-10.484, -2.599, 12.222], [-5.983, -5.176, 12.209], [-4.505, -2.607, 12.179], [-3.02, 0.0, 12.22], [-9.0, -5.183, 12.223], [-11.992, -0.021, 12.208], [-7.492, -0.861, 10.52], [-5.987, 1.726, 10.536], [-4.488, 4.314, 10.526], [-5.996, -3.459, 10.501], [-4.496, -0.865, 10.51], [-2.997, 1.725, 10.522], [-8.985, -3.462, 10.522], [-8.984, 1.728, 10.511], [-7.486, 4.316, 10.499], [-1.497, -0.869, 10.504], [-7.49, -6.049, 10.513], [-10.481, -0.866, 10.508], [-8.982, -1.727, 10.522], [-7.486, 0.863, 10.522], [-5.988, 3.453, 10.51], [-7.486, -4.324, 10.508], [-5.995, -1.726, 10.527], [-4.496, 0.862, 10.537], [-2.991, 3.449, 10.52], [-10.477, 0.86, 10.512], [-4.496, -4.321, 10.505], [-2.998, -1.728, 10.5], [-1.5, 0.86, 10.511], [-4.488, 6.047, 10.5], [-8.981, 0.0, 8.888], [-7.484, 2.592, 8.888], [-5.987, 5.185, 8.888], [-7.484, -2.592, 8.888], [-5.987, 0.0, 8.888], [-4.49, 2.592, 8.888], [-2.994, 5.185, 8.888], [-5.987, -5.185, 8.888], [-4.49, -2.592, 8.888], [-2.994, 0.0, 8.888], [-1.497, 2.592, 8.888], [0.0, 0.0, 8.888], [-7.482, -0.864, 7.261], [-5.985, 1.728, 7.261], [-4.488, 4.321, 7.261], [-5.985, -3.456, 7.261], [-4.488, -0.864, 7.261], [-2.992, 1.728, 7.261], [-8.979, -3.456, 7.261], [-8.979, 1.728, 7.261], [-7.482, 4.321, 7.261], [-1.495, -0.864, 7.261], [-7.482, -6.049, 7.261], [-10.476, -0.864, 7.261], [-8.979, -1.728, 7.26], [-7.482, 0.865, 7.26], [-5.985, 3.457, 7.26], [-7.482, -4.32, 7.26], [-5.985, -1.728, 7.26], [-4.488, 0.865, 7.26], [-2.992, 3.457, 7.26], [-10.475, 0.865, 7.26], [-4.488, -4.32, 7.26], [-2.992, -1.728, 7.26], [-1.495, 0.865, 7.26], [-4.488, 6.05, 7.26], [-8.97, -0.005, 5.5], [-7.474, 2.587, 5.5], [-5.977, 5.18, 5.5], [-7.474, -2.598, 5.5], [-5.977, -0.005, 5.5], [-4.48, 2.587, 5.5], [-10.467, -2.598, 5.5], [-5.977, -5.19, 5.5], [-4.48, -2.598, 5.5], [-2.983, -0.005, 5.5], [-8.97, -5.19, 5.5], [-11.964, -0.005, 5.5], [-11.239, 1.27, 16.088], [-6.59, 8.323, 15.794], [-6.043, 5.49, 15.597], [-8.95, 4.829, 15.605], [-11.797, 4.095, 15.791], [-14.646, 3.364, 16.075], [-9.449, 7.633, 16.052], [-12.322, 6.954, 16.073], [-10.678, -1.557, 15.782], [-10.037, 10.462, 16.044], [-8.406, 1.997, 15.803], [-12.374, -0.503, 16.271], [-7.721, 6.564, 16.275], [-7.272, 3.753, 16.273], [-10.104, 3.044, 16.273], [-12.96, 2.337, 16.274], [-8.303, 9.412, 16.331], [-10.607, 5.837, 16.321], [-13.484, 5.159, 16.338], [-4.389, 4.48, 16.319], [-11.181, 8.683, 16.33], [-9.518, 0.204, 16.273], [-9.541, 0.21, 18.297], [-12.404, -0.513, 18.27], [-4.38, 4.466, 18.289], [-7.239, 3.76, 18.267], [-10.075, 3.053, 18.273], [-12.938, 2.329, 18.297], [-7.755, 6.557, 18.267], [-10.615, 5.852, 18.29], [-13.485, 5.159, 18.297], [-8.303, 9.393, 18.313], [-11.182, 8.703, 18.312], [-11.24, 1.27, 18.288], [-6.606, 8.335, 18.34], [-6.07, 5.51, 18.378], [-8.924, 4.807, 18.377], [-11.788, 4.091, 18.354], [-14.65, 3.394, 18.324], [-9.464, 7.628, 18.295], [-12.319, 6.924, 18.323], [-10.691, -1.551, 18.354], [-10.02, 10.466, 18.294], [-8.389, 1.982, 18.339], [-11.24, 1.269, 20.498], [-6.614, 8.34, 20.498], [-6.069, 5.512, 20.498], [-8.927, 4.804, 20.498], [-11.784, 4.098, 20.498], [-14.642, 3.39, 20.498], [-9.471, 7.633, 20.498], [-12.328, 6.926, 20.498], [-10.696, -1.559, 20.498], [-10.015, 10.461, 20.498], [-8.382, 1.976, 20.498], [-12.396, -0.498, 20.498], [-7.77, 6.572, 20.498], [-7.226, 3.744, 20.498], [-10.083, 3.037, 20.498], [-12.941, 2.33, 20.498], [-8.314, 9.4, 20.498], [-10.628, 5.865, 20.498], [-13.485, 5.158, 20.498], [-4.368, 4.451, 20.498], [-11.172, 8.693, 20.498], [-9.539, 0.209, 20.498], [-9.539, 0.209, 22.61], [-12.396, -0.498, 22.61], [-4.368, 4.451, 22.61], [-7.226, 3.744, 22.61], [-10.083, 3.037, 22.61], [-12.941, 2.33, 22.61], [-7.77, 6.572, 22.61], [-10.628, 5.865, 22.61], [-13.485, 5.158, 22.61], [-8.314, 9.4, 22.61], [-11.172, 8.693, 22.61], [-11.24, 1.269, 22.61], [-6.614, 8.34, 22.61], [-6.069, 5.512, 22.61], [-8.927, 4.804, 22.61], [-11.784, 4.098, 22.61], [-14.642, 3.39, 22.61], [-9.471, 7.633, 22.61], [-12.328, 6.926, 22.61], [-10.696, -1.559, 22.61], [-10.015, 10.461, 22.61], [-8.382, 1.976, 22.61]]}, "notes_on_the_results": {"warnings": ["The first layer has been pulled out of shape. For 2 of its 11 Ti, the nearest atom of the film's other layers is 2.77 to 2.78 Å away, against 2.11 Å as it was laid. Parting the film just behind that layer wasn't calculated.", "To fit the cell, the film's area is reduced by over 5%. The metal's surface energy is that strained film's. The comparison with measurements used unstrained ones, so it doesn't test this one.", "The work to part, the contact angle and any cap on the work of adhesion are the strained film's too. A thick film or a drop would shed the strain, and its values would need a less strained cell.", "By PET-MAD's energies of known phases, these two would react, by 0.51 eV an atom. This is their contact before any new phase has grown."]}, "run_times": ["search of a film's placings with PET-MAD (196 atoms): 173 s on 16 vCPUs (AMD EPYC).", "r²SCAN+rVV10 relaxation of a slab, 5 runs (88 to 196 atoms): 85 to 3,236 s each on 16 vCPUs (AMD EPYC, Intel Xeon).", "r²SCAN+rVV10 relaxation of a metal's crystal and slab, 2 runs (16 atoms): 81 to 160 s each on 16 vCPUs (Intel Xeon)."]}